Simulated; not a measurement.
{"formula": "Hf3ZrO8", "space_group": "P1", "property": "core-level binding energy in X-ray photoemission", "of": {"line": "O 1s"}, "method": {"name": "HSE06 without the valence electrons' spin–orbit coupling, with a core electron taken out of one atom in a supercell of 48 atoms, and the valence electrons relaxed (ΔSCF)", "program": "dft", "known_error": "In our tests without moments, this calculation in HSE06 missed 25 measured lines of B to Ti by 0.45 eV on average, mostly on the low side."}, "notes": ["The hole leaves the supercell charged. The DFT code adds 0.53 eV for its periodic images, with the electrons' permittivity of 4.7 to 4.9 that it gives in r²SCAN.", "Counted from the valence band's top, an energy tells as much of that top as of the atom's charge, and a spectrum that is counted from the Fermi level would lie higher.", "The sites of O are numbered as the structure lists them, and a value without a site is the mean over its atoms.", "The energies are the calculation's own, with no measured line to set their scale. In the supercell, the DFT code's search for a lower state of the electrons was off. Satellites, vibrations and surfaces are left out.", "The remaining notes are on the crystal's structure and ground state.", "The gap in r²SCAN is typically 20 to 30% too narrow, by our tests."], "structure": {"cell": {"a": 5.041, "b": 5.069, "c": 5.256, "alpha": 90.09, "beta": 90.01, "gamma": 90.15}, "sites": [["Hf", "1a", 0, 0, 0], ["Hf", "1a", 0, 0.5007, 0.4353], ["Hf", "1a", 0.5346, 0.5004, 0.9356], ["Zr", "1a", 0.5329, 0.0008, 0.4989], ["O", "1a", 0.1954, 0.1417, 0.3358], ["O", "1a", 0.2008, 0.6429, 0.1035], ["O", "1a", 0.3369, 0.1406, 0.8374], ["O", "1a", 0.3373, 0.6371, 0.6027], ["O", "1a", 0.7301, 0.2514, 0.1981], ["O", "1a", 0.7312, 0.7498, 0.2353], ["O", "1a", 0.8069, 0.2504, 0.7001], ["O", "1a", 0.8076, 0.7491, 0.7367]], "relaxed_in": "r²SCAN", "starting_structure": "an ordered model of a disordered alloy, made by putting other elements into a structure from the Materials Project or the Crystallography Open Database and relaxing it with the learned potential PET-OMat"}, "values": {"binding_energy_from_the_valence_band_top_eV": 526.57, "binding_energy_from_the_valence_band_top_by_site_eV": {"O1": 526.35, "O2": 526.34, "O3": 526.34, "O4": 526.35, "O5": 526.8, "O6": 526.79, "O7": 526.76, "O8": 526.81}, "counted_from": "the valence band's top"}, "ground_state": {"method": "r²SCAN", "program": "dft", "energy_above_hull_meV_per_atom": 20, "magnetic_order": "none"}, "notes_on_the_results": {"notes": ["The same calculation in plain r²SCAN gives a mean of 527.98 eV. Part of that difference is the core's own, and alike in all of the element's crystals."]}, "run_times": {"this_property": ["HSE06 single point (12 atoms, 32 k-points): 17 s on 16 vCPUs (AMD EPYC).", "r²SCAN DFPT permittivity and Born charges with their ground state (12 atoms, 90 k-points, further k-points of its own for the field's response): 11 s on 16 vCPUs (AMD EPYC).", "pydefect, image-charge correction: 2 s on 4 vCPUs (Intel Xeon).", "HSE06 ΔSCF core-level binding energy from a ground state and a spin-polarised core-hole run, 8 runs (48 atoms, 8 k-points): 20 to 32 min each on 16 vCPUs (AMD EPYC), summing to 3.1 h.", "r²SCAN single point (12 atoms, 32 k-points): 8 s on 4 vCPUs (AMD EPYC).", "r²SCAN ΔSCF core-level binding energy from a ground state and a spin-polarised core-hole run, 8 runs (48 atoms, 8 k-points): 51 to 72 s each on 16 vCPUs (AMD EPYC), summing to 8.5 min.", "Together these used 52 vCPU-hours."]}}